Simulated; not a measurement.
{"material": "amorphous SiO₂/largely crystalline HfO₂ with an oxide layer of 75% P and 25% Ti", "family": "dipole layers between amorphous silica and largely crystalline hafnia", "design": {"dopant": "P", "codopant": "Ti", "share": 25}, "added_cations_1e14_per_cm2": {"P": 5.44, "Ti": 1.81}, "method": "Learned potentials made this structure. NEP89 quenched the two films, and PET-MAD relaxed them, and then, with every mass set to 25 u, melted the middle of the stack at 5000 K, held it at 3200 K for 4.5 ps, cooled it to 1400 K in 9 ps and then to 100 K, and relaxed it. r²SCAN at 500 eV (PAW, Γ point, dipole correction) then relaxed it for up to 12 steps, towards 0.12 eV/Å. Atoms tagged 0 stayed where the potentials put them, and those tagged 2 moved as one body. The undoped stacks' and crystalline oxides' values were calculated beforehand in the DFT code, with the same PAW files. A threshold shift is the vacuum step of a blank, which is the same stack with a layer of HfO₂, less this stack's. Each film's order is measured by the strongest Bragg peak of its outermost 12 cations, which is 1 in a perfect crystal. With only that many atoms, even a glass has a sizeable peak by chance. They are mostly atoms that are held during the melt, so either film can be less ordered nearer the layer. A cell counts only if a chain of bonds to oxygen joins the silica to the hafnia. By our own rule, a bond is within 1.25 times the sum of two covalent radii, or 3.1 Å for Ag, Cd, Hg, Tl, Pb, Bi and Po. This test wasn't applied to the blank's cells, or to those of the check against measurements. In trials with P alone, no chain of bonds joined the silica to the hafnia in 3 of 16 cells. The shift of such a cell is that of two separate faces with the oxide between them, and not of a bonded gate stack.", "check_against_measurements": "This method missed its check: for six elements, differences between mean shifts were 0.32 V off, where 0.25 was allowed and predicting no change gives 0.44. That supports a large change's direction, and not its size. The other quantities are unchecked. No measured shift was compared for P. Measured with Ti alone, in other stacks: about +0.25 V for 1 nm of its oxide (Maeng et al., Applied Physics Letters 96, 082905, 2010).", "limits": "There is no silicon channel, gate metal or fixed charge, and the layer was put at the interface by hand. The potentials have no explicit long-range electrostatics. PET-MAD's energies favour large dipoles more than r²SCAN's do, so it probably exaggerates differences between layers. The slab's free faces can set its gap. The melt's height is fixed by an assumed volume for each oxide, which the added thickness mostly repeats.", "zero_of_the_shifts": "The blank only adds HfO₂ to HfO₂, which should shift nothing, yet its vacuum step lies 0.26 ± 0.05 V from that of the stack with no layer, for an unknown cause. So the zero of these shifts is unsure by about that much, and those from the blank were mostly more negative than the measured ones.", "threshold_shift_of_all_cells_V": {"mean": -0.419, "standard_error": 0.09, "cells": 112, "mean_from_the_stack_with_no_layer": -0.178}, "r2SCAN": {"vacuum_step_hafnia_less_silica_eV": -0.867, "slab_gap_eV": 2.849, "highest_filled_state_shares": {"O": 0.92, "Si": 0.0, "Hf": 0.08, "P": 0.0, "Ti": 0.0}, "lowest_empty_state_shares": {"O": 0.21, "Si": 0.0, "Hf": 0.0, "P": 0.02, "Ti": 0.77}, "threshold_shift_V": -1.518, "largest_force_left_eV_per_angstrom": 0.094, "dopants": {"P": {"effective_coordination_number": 3.91, "oxygen_bond_angstrom": 1.53, "share_of_its_oxygens_on_Si": 0.26, "share_of_its_oxygens_on_Hf": 0.3}, "Ti": {"effective_coordination_number": 4.6, "oxygen_bond_angstrom": 1.864, "share_of_its_oxygens_on_Si": 0.3, "share_of_its_oxygens_on_Hf": 0.0}}, "strongest_Bragg_peak_of_the_outermost": {"Hf": 1.0, "Si": 0.48}, "fewest_bonds_to_cut_to_part_the_films": 6, "Si_O_Si_bridges": 41, "oxygens_on_one_Si": 14, "O_O_bonds": 0}, "structure_from_the_learned_potentials": {"cell_angstrom": [10.5, 10.5, 30.0], "elements": "O Si Si Si O O O Si O O O Si Si O Si O Si Si Si O Si O O Si O O O Si Si O O O O O Si O O Si O O Si O O O O Si O O Si O O O O Si O Si O O O Si Si O O Si O O O O O O O O Hf O O Hf O O O O Hf O O Hf Hf O Hf O O O Hf O Hf O O O O O Hf O Hf O O O Hf O O Hf O O Hf Hf O O Hf O O O O Hf Hf O O O O Hf O Hf O O Hf O O O Hf O O O Hf O Hf O O Hf P P O O O O O O Ti O P Ti O P O O O O P P O O O O O O O", "tags": "111000111110010001101110010110011100010110000011001010110000011100100001212122111212211222111112212121112212111121222211221111222212112222221121111111111111111111111111111", "positions_angstrom": [[4.978, 2.56, 12.188], [4.046, 3.767, 11.594], [6.304, 7.513, 9.227], [1.159, 3.825, 6.016], [6.919, 7.622, 6.032], [6.469, 1.469, 6.254], [10.21, 3.899, 9.849], [9.672, 2.544, 10.618], [1.861, 0.709, 12.85], [10.018, 1.055, 10.001], [3.227, 3.672, 15.139], [8.874, 3.632, 6.342], [10.361, 4.846, 8.517], [6.943, 1.214, 13.268], [3.841, 4.795, 5.82], [1.033, 4.197, 7.603], [7.846, 0.888, 6.931], [7.252, 1.134, 9.953], [4.726, 10.175, 9.861], [4.77, 3.497, 5.421], [5.846, 6.339, 11.999], [1.517, 9.873, 10.659], [2.719, 1.362, 16.442], [8.081, 8.376, 6.916], [1.217, 0.791, 8.253], [6.898, 5.986, 13.21], [1.856, 8.238, 7.434], [3.869, 2.392, 15.926], [0.553, 10.448, 9.463], [8.982, 2.022, 6.635], [10.392, 9.069, 8.886], [4.797, 5.151, 11.919], [5.516, 8.768, 9.877], [5.064, 9.102, 14.5], [2.26, 1.358, 7.15], [3.602, 4.779, 7.419], [3.718, 9.927, 8.644], [2.534, 10.119, 11.902], [2.317, 4.683, 5.228], [8.001, 2.48, 10.475], [2.813, 0.261, 17.631], [7.567, 8.204, 8.475], [1.594, 2.268, 6.002], [10.159, 4.002, 5.39], [4.715, 6.122, 5.498], [6.066, 3.047, 6.304], [8.714, 4.21, 13.228], [5.648, 1.013, 9.755], [0.318, 7.854, 7.909], [0.245, 6.421, 8.683], [10.311, 2.447, 12.075], [8.157, 9.908, 6.375], [0.961, 2.752, 14.385], [4.162, 3.597, 8.362], [9.226, 0.27, 12.954], [5.744, 2.279, 13.577], [7.372, 3.883, 5.78], [3.384, 2.216, 7.963], [7.768, 0.681, 8.516], [3.17, 9.232, 7.267], [5.41, 7.195, 6.508], [3.944, 3.751, 9.968], [6.559, 6.586, 10.556], [2.054, 3.865, 13.973], [5.585, 6.609, 8.023], [2.811, 0.039, 6.374], [3.954, 10.472, 11.24], [9.612, 7.793, 6.789], [8.996, 4.578, 7.664], [4.389, 8.449, 6.576], [5.712, 3.369, 7.876], [4.862, 1.709, 14.802], [4.176, 0.095, 24.344], [1.458, 5.33, 14.145], [5.648, 0.096, 22.959], [2.983, 0.167, 20.564], [2.884, 8.853, 24.716], [8.168, 7.095, 22.764], [1.818, 7.453, 18.954], [9.413, 8.858, 21.097], [2.84, 3.452, 20.665], [8.172, 3.596, 22.765], [2.291, 4.185, 18.781], [4.176, 3.596, 24.346], [6.76, 5.349, 23.25], [8.118, 8.812, 18.82], [1.741, 6.555, 15.621], [5.643, 7.097, 22.956], [0.077, 1.845, 24.767], [0.077, 8.847, 24.769], [4.171, 4.786, 18.064], [1.884, 5.352, 21.068], [8.127, 3.691, 20.46], [10.387, 9.242, 17.274], [4.639, 3.82, 19.801], [2.923, 0.097, 22.758], [5.324, 8.845, 24.772], [3.898, 8.87, 20.021], [9.428, 3.596, 24.347], [5.803, 8.385, 18.124], [1.51, 5.35, 23.244], [1.726, 10.495, 18.846], [1.609, 8.96, 21.107], [9.678, 0.377, 19.654], [1.513, 1.848, 23.243], [0.392, 7.099, 22.954], [6.866, 8.779, 21.148], [6.763, 1.846, 23.252], [4.29, 1.688, 20.944], [7.281, 9.242, 13.227], [8.177, 7.312, 20.594], [0.582, 5.493, 18.883], [5.648, 3.597, 22.959], [9.854, 4.164, 19.72], [1.512, 8.848, 23.242], [0.397, 0.098, 22.953], [0.075, 5.347, 24.769], [5.322, 5.347, 24.772], [8.085, 6.222, 17.698], [5.554, 2.025, 19.356], [9.426, 7.097, 24.346], [8.174, 0.09, 22.766], [7.326, 5.443, 21.021], [1.73, 1.837, 21.073], [4.198, 6.344, 19.462], [8.107, 10.435, 20.667], [2.921, 3.598, 22.762], [9.431, 0.094, 24.345], [8.134, 5.349, 24.72], [8.137, 1.848, 24.721], [0.123, 9.104, 19.388], [2.881, 5.352, 24.715], [7.004, 9.961, 16.693], [7.132, 1.82, 21.064], [6.762, 8.846, 23.249], [2.916, 7.106, 22.76], [0.396, 3.599, 22.954], [2.884, 1.849, 24.715], [4.173, 7.098, 24.344], [5.325, 1.846, 24.772], [2.831, 7.235, 20.695], [3.095, 9.334, 16.945], [8.134, 8.846, 24.722], [3.853, 7.933, 18.107], [4.145, 8.203, 13.679], [10.301, 9.293, 15.757], [5.021, 7.653, 12.484], [3.53, 7.11, 14.488], [7.532, 10.486, 11.124], [2.678, 3.701, 12.454], [3.311, 6.335, 16.974], [0.13, 0.156, 15.149], [7.023, 8.9, 15.12], [0.583, 5.705, 16.956], [7.546, 4.723, 13.915], [0.301, 1.347, 13.502], [2.949, 8.91, 12.945], [6.893, 9.435, 18.138], [4.008, 0.733, 18.652], [9.922, 7.008, 19.599], [0.745, 8.217, 15.168], [6.722, 7.269, 15.764], [7.143, 5.984, 16.599], [7.786, 0.044, 12.648], [6.633, 0.179, 19.032], [5.835, 5.329, 16.972], [8.865, 8.87, 15.289], [7.079, 3.215, 18.911], [4.653, 2.909, 17.254], [6.366, 3.697, 14.098], [7.848, 5.153, 15.408]]}, "structure_after_r2SCAN": {"cell_angstrom": [10.5, 10.5, 30.0], "elements": "O Si Si Si O O O Si O O O Si Si O Si O Si Si Si O Si O O Si O O O Si Si O O O O O Si O O Si O O Si O O O O Si O O Si O O O O Si O Si O O O Si Si O O Si O O O O O O O O Hf O O Hf O O O O Hf O O Hf Hf O Hf O O O Hf O Hf O O O O O Hf O Hf O O O Hf O O Hf O O Hf Hf O O Hf O O O O Hf Hf O O O O Hf O Hf O O Hf O O O Hf O O O Hf O Hf O O Hf P P O O O O O O Ti O P Ti O P O O O O P P O O O O O O O", "tags": "111000111110010001101110010110011100010110000011001010110000011100100001212122111212211222111112212121112212111121222211221111222212112222221121111111111111111111111111111", "positions_angstrom": [[4.932, 2.676, 12.154], [4.012, 3.879, 11.552], [6.293, 7.542, 9.219], [1.159, 3.825, 6.016], [6.919, 7.622, 6.032], [6.469, 1.469, 6.254], [10.22, 3.931, 9.841], [9.629, 2.585, 10.558], [1.843, 0.843, 12.803], [9.984, 1.093, 9.963], [3.125, 4.043, 14.933], [8.874, 3.632, 6.342], [10.361, 4.846, 8.517], [6.829, 1.295, 13.285], [3.841, 4.795, 5.82], [1.033, 4.197, 7.603], [7.846, 0.888, 6.931], [7.198, 1.234, 9.892], [4.723, 10.224, 9.844], [4.77, 3.497, 5.421], [5.838, 6.414, 11.977], [1.481, 9.933, 10.652], [2.454, 1.828, 16.247], [8.081, 8.376, 6.916], [1.217, 0.791, 8.253], [6.893, 6.064, 13.181], [1.856, 8.238, 7.434], [3.69, 2.758, 15.769], [0.52, 10.469, 9.452], [8.982, 2.022, 6.635], [10.392, 9.069, 8.886], [4.761, 5.253, 11.898], [5.54, 8.828, 9.857], [4.954, 9.178, 14.416], [2.26, 1.358, 7.15], [3.602, 4.779, 7.419], [3.718, 9.927, 8.644], [2.504, 10.234, 11.868], [2.317, 4.683, 5.228], [7.966, 2.582, 10.37], [2.539, 0.687, 17.387], [7.567, 8.204, 8.475], [1.594, 2.268, 6.002], [10.159, 4.002, 5.39], [4.715, 6.122, 5.498], [6.066, 3.047, 6.304], [8.71, 4.285, 13.331], [5.602, 1.09, 9.675], [0.318, 7.854, 7.909], [0.245, 6.421, 8.683], [10.24, 2.551, 12.015], [8.157, 9.908, 6.375], [0.904, 2.966, 14.264], [4.162, 3.597, 8.362], [9.143, 0.431, 12.918], [5.666, 2.41, 13.562], [7.372, 3.883, 5.78], [3.384, 2.216, 7.963], [7.768, 0.681, 8.516], [3.17, 9.232, 7.267], [5.41, 7.195, 6.508], [3.94, 3.817, 9.938], [6.565, 6.625, 10.54], [1.925, 4.116, 13.78], [5.585, 6.609, 8.023], [2.811, 0.039, 6.374], [3.933, 10.565, 11.202], [9.612, 7.793, 6.789], [8.996, 4.578, 7.664], [4.389, 8.449, 6.576], [5.712, 3.369, 7.876], [4.692, 1.939, 14.752], [3.886, 0.557, 24.048], [1.251, 5.552, 13.87], [5.359, 0.558, 22.663], [2.722, 0.612, 20.29], [2.594, 9.314, 24.42], [7.879, 7.556, 22.469], [1.569, 7.853, 18.694], [9.119, 9.306, 20.827], [2.579, 3.879, 20.393], [7.882, 4.057, 22.47], [2.049, 4.617, 18.519], [3.887, 4.057, 24.051], [6.471, 5.81, 22.954], [7.811, 9.162, 18.512], [1.553, 6.782, 15.358], [5.354, 7.558, 22.661], [-0.212, 2.307, 24.471], [-0.213, 9.308, 24.473], [3.927, 5.228, 17.858], [1.598, 5.8, 20.768], [7.845, 4.146, 20.168], [10.236, 9.424, 17.087], [4.4, 4.272, 19.579], [2.633, 0.558, 22.462], [5.034, 9.306, 24.476], [3.623, 9.305, 19.74], [9.138, 4.057, 24.051], [5.489, 8.899, 17.723], [1.22, 5.812, 22.949], [1.452, 10.942, 18.592], [1.344, 9.399, 20.824], [9.39, 0.767, 19.315], [1.224, 2.309, 22.948], [0.103, 7.56, 22.658], [6.587, 9.234, 20.841], [6.474, 2.307, 22.956], [4.008, 2.137, 20.656], [7.189, 9.35, 13.098], [7.896, 7.742, 20.295], [0.313, 5.91, 18.645], [5.358, 4.058, 22.664], [9.609, 4.578, 19.489], [1.223, 9.31, 22.946], [0.108, 0.559, 22.657], [-0.215, 5.809, 24.474], [5.032, 5.809, 24.477], [7.86, 6.403, 17.722], [5.297, 2.464, 19.071], [9.136, 7.558, 24.05], [7.885, 0.551, 22.47], [7.035, 5.893, 20.734], [1.452, 2.279, 20.778], [3.975, 6.8, 19.202], [7.84, 10.877, 20.376], [2.631, 4.06, 22.467], [9.141, 0.555, 24.05], [7.845, 5.81, 24.424], [7.848, 2.31, 24.425], [-0.11, 9.505, 19.182], [2.591, 5.814, 24.42], [6.893, 10.361, 16.381], [6.851, 2.272, 20.763], [6.472, 9.308, 22.954], [2.627, 7.567, 22.464], [0.106, 4.06, 22.658], [2.595, 2.31, 24.419], [3.884, 7.56, 24.049], [5.035, 2.307, 24.476], [2.585, 7.659, 20.417], [2.781, 9.772, 16.666], [7.845, 9.307, 24.427], [3.557, 8.395, 17.832], [4.09, 8.261, 13.56], [10.196, 9.527, 15.585], [5.021, 7.756, 12.392], [3.466, 7.121, 14.284], [7.463, 10.639, 11.09], [2.586, 3.85, 12.3], [3.066, 6.747, 16.754], [0.067, 0.42, 15.077], [6.93, 9.111, 14.976], [0.348, 6.047, 16.693], [7.511, 4.819, 13.944], [0.274, 1.517, 13.453], [2.898, 8.976, 12.84], [6.646, 9.87, 17.827], [3.766, 1.119, 18.386], [9.692, 7.435, 19.394], [0.647, 8.494, 14.935], [6.774, 7.488, 15.664], [7.008, 6.199, 16.539], [7.715, 0.184, 12.608], [6.404, 0.629, 18.69], [5.618, 5.678, 16.778], [8.779, 9.142, 15.088], [6.828, 3.65, 18.611], [4.447, 3.302, 17.092], [6.32, 3.807, 14.086], [7.74, 5.281, 15.44]]}, "notes_on_the_results": {"note": "This is one small cell. Its step scatters from cell to cell by 0.6 to 1.2 V, depending on the layer, so only the mean of many is a prediction. A state's shares are as the DFT code divides it among the atoms, and another division would give other shares. In 32 of the 112 cells in the mean, cutting 3 bonds or fewer would part the two films. The other 80 have a mean shift of −0.44 ± 0.11 V."}, "run_times": ["melt and quench of 2 cells with the learned potential PET-MAD, 64 runs (171 atoms): 2,286 to 6,537 s each on 4 vCPUs (AMD EPYC, Intel Xeon).", "r²SCAN relaxation, 127 runs (171 atoms): 95 to 1,172 s each on 16 vCPUs (AMD EPYC, Intel Xeon).", "HSE06 single point, 3 runs (171 atoms): 509 to 821 s each on 16 vCPUs (AMD EPYC, Intel Xeon)."]}